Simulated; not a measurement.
{"material": "amorphous Zr₀.₇Lu₀.₃O₁.₈₅ on GaN", "family": "amorphous insulators on GaN and silicon carbide", "design": {"channel": "GaN", "host": "Zr", "guest": "Lu", "share": 0.3, "nitrogen": 0}, "what": "one periodic stack of amorphous Zr₀.₇Lu₀.₃O₁.₈₅ and GaN(0001), with two interfaces", "formula": "Ga120Lu12Zr28H18N120O83", "method": "Quenched from the melt with the learned potential PET-MAD, and partly relaxed in r²SCAN with the channel's inner planes held. The barriers use this stack's line-up, HSE06 edges for the channel, and dielectric-dependent PBE0 edges for the vibrating glass. The channel is two mirrored halves, whose backs are capped with hydrogen and face each other across a gap.", "check_against_measurements": {"summary": "Barriers for holes were compared with 18 photoemission values from three groups, mostly of simple oxides on GaN. A change of insulator within one group's values was 0.63 eV off, against 1.03 eV for predicting no change, but among the metal oxides alone it was hardly better than predicting no change. Barriers for electrons failed the same check (1.6 eV off, no better than no change), and oxynitrides, the interface's own dipole and the other properties are unchecked.", "properties": {"barrier for holes": {"bar": "missed, with an error in a change of 0.63 eV, where 0.5 was allowed and predicting no change gives 1.03", "least_change_taken_as_resolved": "0.65 eV"}}, "failed": {"barrier for electrons": "an error in a change of 1.63 eV, against a bar of 0.50 and 1.60 for predicting no change"}}, "known_limit": "Against 12 measured cases on GaN and SiC, ten of this method's conduction edges were within about 0.8 eV, as often high as low. MgO's was about 3 eV too low, and that of an oxide of Al and Ti 1.5 eV too high. So a change in the barrier for electrons between insulators was no better than predicting none.", "caveats": ["By our own rule, a cell is partly crystallised if its cations' strongest Bragg peak is over half a perfect crystal's. Glassy ones have 0.15 to 0.4 of it, and some lie between.", "The hybrid's gaps of these glasses can miss those of real films by about 2 eV either way. Silica's is 9.9 eV against a measured 8.9 (Afanas'ev and Stesmans, 2000), and MgO's barriers on GaN are 2.3 eV for holes and 0.1 for electrons, against a measured 1.2 and 2.8 (Supardan and colleagues, 2019)."], "against_photoemission": "This very pair wasn't compared. In the check's ZrO₂ on GaN, the insulator's conduction edge over the channel's valence edge is 0.32 eV below one group's measured value, and the barrier for holes is 0.75 eV above one group's measured value. This design may miss by another amount.", "quench_ps": 13.8, "partly_crystallised": false, "strongest_bragg_peak_of_the_cations": 0.292, "barriers_ev": {"electrons": 1.298, "holes": 1.195}, "r2scan_gap_at_one_k_point_ev": 2.379, "largest_force_left_ev_angstrom": 0.334, "structure_from_learned_potential": {"lattice_angstrom": [[9.567, 5.524, 0.0], [-9.567, 5.524, 0.0], [0.0, 0.0, 46.624]], "sites_fractional": [["Ga", 0.9998, 0.4999, 0.6038], ["Ga", 0.1669, 0.8378, 0.6025], ["Ga", 0.0012, 0.0039, 0.6028], ["Ga", 0.1682, 0.3357, 0.6023], ["Ga", 0.331, 0.6687, 0.5992], ["Ga", 0.3357, 0.1669, 0.601], ["Ga", 0.5015, 0.5022, 0.6014], ["Ga", 0.6733, 0.8389, 0.6019], ["Ga", 0.4985, 0.0004, 0.6017], ["Ga", 0.6666, 0.3381, 0.6014], ["Ga", 0.8369, 0.6697, 0.6003], ["Ga", 0.83, 0.1693, 0.6005], ["N", 0.1621, 0.6685, 0.5884], ["N", 0.3329, 0.0002, 0.5874], ["N", 0.1684, 0.1693, 0.5888], ["N", 0.3343, 0.5016, 0.5879], ["N", 0.5024, 0.8348, 0.588], ["N", 0.5, 0.3351, 0.5875], ["N", 0.6683, 0.6693, 0.5881], ["N", 0.837, 0.0057, 0.5876], ["N", 0.6626, 0.1688, 0.5878], ["N", 0.8367, 0.502, 0.5879], ["N", 0.0017, 0.8385, 0.588], ["N", 0.0017, 0.3353, 0.5885], ["Ga", 0.1649, 0.6668, 0.5463], ["Ga", 0.3331, 0.9997, 0.5459], ["Ga", 0.1666, 0.1668, 0.5465], ["Ga", 0.3335, 0.4996, 0.546], ["Ga", 0.501, 0.834, 0.5461], ["Ga", 0.5001, 0.3334, 0.5459], ["Ga", 0.6667, 0.6671, 0.5462], ["Ga", 0.8341, 0.0006, 0.5461], ["Ga", 0.6657, 0.1668, 0.546], ["Ga", 0.8343, 0.5001, 0.5461], ["Ga", 0.0007, 0.8345, 0.5462], ["Ga", 0.0006, 0.334, 0.5464], ["N", 0.0, 0.5, 0.5324], ["N", 0.1667, 0.8333, 0.5324], ["N", 0.0, 0.0, 0.5324], ["N", 0.1667, 0.3333, 0.5324], ["N", 0.3333, 0.6667, 0.5324], ["N", 0.3333, 0.1667, 0.5324], ["N", 0.5, 0.5, 0.5324], ["N", 0.6667, 0.8333, 0.5324], ["N", 0.5, 0.0, 0.5324], ["N", 0.6667, 0.3333, 0.5324], ["N", 0.8333, 0.6667, 0.5324], ["N", 0.8333, 0.1667, 0.5324], ["Ga", 0.0, 0.5, 0.4904], ["Ga", 0.1667, 0.8333, 0.4904], ["Ga", 0.0, 0.0, 0.4904], ["Ga", 0.1667, 0.3333, 0.4904], ["Ga", 0.3333, 0.6667, 0.4904], ["Ga", 0.3333, 0.1667, 0.4904], ["Ga", 0.5, 0.5, 0.4904], ["Ga", 0.6667, 0.8333, 0.4904], ["Ga", 0.5, 0.0, 0.4904], ["Ga", 0.6667, 0.3333, 0.4904], ["Ga", 0.8333, 0.6667, 0.4904], ["Ga", 0.8333, 0.1667, 0.4904], ["N", 0.1667, 0.6667, 0.4766], ["N", 0.3333, 1.0, 0.4766], ["N", 0.1667, 0.1667, 0.4766], ["N", 0.3333, 0.5, 0.4766], ["N", 0.5, 0.8333, 0.4766], ["N", 0.5, 0.3333, 0.4766], ["N", 0.6667, 0.6667, 0.4766], ["N", 0.8333, 1.0, 0.4766], ["N", 0.6667, 0.1667, 0.4766], ["N", 0.8333, 0.5, 0.4766], ["N", 0.0, 0.8333, 0.4766], ["N", 1.0, 0.3333, 0.4766], ["Ga", 0.1667, 0.6667, 0.4347], ["Ga", 0.3333, 1.0, 0.4347], ["Ga", 0.1667, 0.1667, 0.4347], ["Ga", 0.3333, 0.5, 0.4347], ["Ga", 0.5, 0.8333, 0.4347], ["Ga", 0.5, 0.3333, 0.4347], ["Ga", 0.6667, 0.6667, 0.4347], ["Ga", 0.8333, 1.0, 0.4347], ["Ga", 0.6667, 0.1667, 0.4347], ["Ga", 0.8333, 0.5, 0.4347], ["Ga", 0.0, 0.8333, 0.4347], ["Ga", 1.0, 0.3333, 0.4347], ["N", 0.0, 0.5, 0.4209], ["N", 0.1667, 0.8333, 0.4209], ["N", 0.0, 0.0, 0.4209], ["N", 0.1667, 0.3333, 0.4209], ["N", 0.3333, 0.6667, 0.4209], ["N", 0.3333, 0.1667, 0.4209], ["N", 0.5, 0.5, 0.4209], ["N", 0.6667, 0.8333, 0.4209], ["N", 0.5, 0.0, 0.4209], ["N", 0.6667, 0.3333, 0.4209], ["N", 0.8333, 0.6667, 0.4209], ["N", 0.8333, 0.1667, 0.4209], ["Ga", 0.0, 0.5, 0.379], ["Ga", 0.1667, 0.8333, 0.379], ["Ga", 0.0, 0.0, 0.379], ["Ga", 0.1667, 0.3333, 0.379], ["Ga", 0.3333, 0.6667, 0.379], ["Ga", 0.3333, 0.1667, 0.379], ["Ga", 0.5, 0.5, 0.379], ["Ga", 0.6667, 0.8333, 0.379], ["Ga", 0.5, 0.0, 0.379], ["Ga", 0.6667, 0.3333, 0.379], ["Ga", 0.8333, 0.6667, 0.379], ["Ga", 0.8333, 0.1667, 0.379], ["N", 0.1667, 0.6667, 0.3652], ["N", 0.3333, 1.0, 0.3652], ["N", 0.1667, 0.1667, 0.3652], ["N", 0.3333, 0.5, 0.3652], ["N", 0.5, 0.8333, 0.3652], ["N", 0.5, 0.3333, 0.3652], ["N", 0.6667, 0.6667, 0.3652], ["N", 0.8333, 1.0, 0.3652], ["N", 0.6667, 0.1667, 0.3652], ["N", 0.8333, 0.5, 0.3652], ["N", 0.0, 0.8333, 0.3652], ["N", 1.0, 0.3333, 0.3652], ["H", 0.3333, 1.0, 0.3434], ["H", 0.1667, 0.1667, 0.3434], ["H", 0.3333, 0.5, 0.3434], ["H", 0.5, 0.8333, 0.3434], ["H", 0.6667, 0.6667, 0.3434], ["H", 0.6667, 0.1667, 0.3434], ["H", 0.8333, 0.5, 0.3434], ["H", 0.0, 0.8333, 0.3434], ["H", 1.0, 0.3333, 0.3434], ["Ga", 0.0057, 0.503, 0.0013], ["Ga", 0.1744, 0.8338, 0.9976], ["Ga", 0.0014, 0.9982, 0.9998], ["Ga", 0.1645, 0.3302, 0.0015], ["Ga", 0.3355, 0.6691, 0.0023], ["Ga", 0.3277, 0.1657, 0.9997], ["Ga", 0.5029, 0.5005, 0.9992], ["Ga", 0.6725, 0.8327, 0.9983], ["Ga", 0.5047, 0.0011, 0.0004], ["Ga", 0.6668, 0.3299, 0.0023], ["Ga", 0.8398, 0.6678, 0.9977], ["Ga", 0.8378, 0.1675, 0.0008], ["N", 0.1692, 0.6693, 0.0146], ["N", 0.3357, 0.002, 0.0128], ["N", 0.1653, 0.1644, 0.0144], ["N", 0.3348, 0.4994, 0.0138], ["N", 0.5066, 0.835, 0.0134], ["N", 0.4982, 0.331, 0.013], ["N", 0.6714, 0.6648, 0.0127], ["N", 0.8361, 0.9998, 0.0136], ["N", 0.6691, 0.1648, 0.0148], ["N", 0.8344, 0.5002, 0.0133], ["N", 0.0061, 0.8327, 0.0126], ["N", 0.0028, 0.3361, 0.0149], ["Ga", 0.1668, 0.6676, 0.0561], ["Ga", 0.3331, 0.9998, 0.0551], ["Ga", 0.1663, 0.166, 0.056], ["Ga", 0.3337, 0.4998, 0.0557], ["Ga", 0.5019, 0.8341, 0.0555], ["Ga", 0.4992, 0.3331, 0.0555], ["Ga", 0.6677, 0.6665, 0.0549], ["Ga", 0.8337, 0.9997, 0.0554], ["Ga", 0.667, 0.166, 0.0562], ["Ga", 0.8337, 0.501, 0.0555], ["Ga", 0.001, 0.8329, 0.0548], ["Ga", 0.0004, 0.3338, 0.0562], ["N", 0.0, 0.5, 0.0694], ["N", 0.1667, 0.8333, 0.0694], ["N", 0.0, 0.0, 0.0694], ["N", 0.1667, 0.3333, 0.0694], ["N", 0.3333, 0.6667, 0.0694], ["N", 0.3333, 0.1667, 0.0694], ["N", 0.5, 0.5, 0.0694], ["N", 0.6667, 0.8333, 0.0694], ["N", 0.5, 0.0, 0.0694], ["N", 0.6667, 0.3333, 0.0694], ["N", 0.8333, 0.6667, 0.0694], ["N", 0.8333, 0.1667, 0.0694], ["Ga", 0.0, 0.5, 0.1114], ["Ga", 0.1667, 0.8333, 0.1114], ["Ga", 0.0, 0.0, 0.1114], ["Ga", 0.1667, 0.3333, 0.1114], ["Ga", 0.3333, 0.6667, 0.1114], ["Ga", 0.3333, 0.1667, 0.1114], ["Ga", 0.5, 0.5, 0.1114], ["Ga", 0.6667, 0.8333, 0.1114], ["Ga", 0.5, 0.0, 0.1114], ["Ga", 0.6667, 0.3333, 0.1114], ["Ga", 0.8333, 0.6667, 0.1114], ["Ga", 0.8333, 0.1667, 0.1114], ["N", 0.1667, 0.6667, 0.1251], ["N", 0.3333, 1.0, 0.1251], ["N", 0.1667, 0.1667, 0.1251], ["N", 0.3333, 0.5, 0.1251], ["N", 0.5, 0.8333, 0.1251], ["N", 0.5, 0.3333, 0.1251], ["N", 0.6667, 0.6667, 0.1251], ["N", 0.8333, 1.0, 0.1251], ["N", 0.6667, 0.1667, 0.1251], ["N", 0.8333, 0.5, 0.1251], ["N", 0.0, 0.8333, 0.1251], ["N", 1.0, 0.3333, 0.1251], ["Ga", 0.1667, 0.6667, 0.1671], ["Ga", 0.3333, 1.0, 0.1671], ["Ga", 0.1667, 0.1667, 0.1671], ["Ga", 0.3333, 0.5, 0.1671], ["Ga", 0.5, 0.8333, 0.1671], ["Ga", 0.5, 0.3333, 0.1671], ["Ga", 0.6667, 0.6667, 0.1671], ["Ga", 0.8333, 1.0, 0.1671], ["Ga", 0.6667, 0.1667, 0.1671], ["Ga", 0.8333, 0.5, 0.1671], ["Ga", 0.0, 0.8333, 0.1671], ["Ga", 1.0, 0.3333, 0.1671], ["N", 0.0, 0.5, 0.1808], ["N", 0.1667, 0.8333, 0.1808], ["N", 0.0, 0.0, 0.1808], ["N", 0.1667, 0.3333, 0.1808], ["N", 0.3333, 0.6667, 0.1808], ["N", 0.3333, 0.1667, 0.1808], ["N", 0.5, 0.5, 0.1808], ["N", 0.6667, 0.8333, 0.1808], ["N", 0.5, 0.0, 0.1808], ["N", 0.6667, 0.3333, 0.1808], ["N", 0.8333, 0.6667, 0.1808], ["N", 0.8333, 0.1667, 0.1808], ["Ga", 0.0, 0.5, 0.2228], ["Ga", 0.1667, 0.8333, 0.2228], ["Ga", 0.0, 0.0, 0.2228], ["Ga", 0.1667, 0.3333, 0.2228], ["Ga", 0.3333, 0.6667, 0.2228], ["Ga", 0.3333, 0.1667, 0.2228], ["Ga", 0.5, 0.5, 0.2228], ["Ga", 0.6667, 0.8333, 0.2228], ["Ga", 0.5, 0.0, 0.2228], ["Ga", 0.6667, 0.3333, 0.2228], ["Ga", 0.8333, 0.6667, 0.2228], ["Ga", 0.8333, 0.1667, 0.2228], ["N", 0.1667, 0.6667, 0.2365], ["N", 0.3333, 1.0, 0.2365], ["N", 0.1667, 0.1667, 0.2365], ["N", 0.3333, 0.5, 0.2365], ["N", 0.5, 0.8333, 0.2365], ["N", 0.5, 0.3333, 0.2365], ["N", 0.6667, 0.6667, 0.2365], ["N", 0.8333, 1.0, 0.2365], ["N", 0.6667, 0.1667, 0.2365], ["N", 0.8333, 0.5, 0.2365], ["N", 0.0, 0.8333, 0.2365], ["N", 1.0, 0.3333, 0.2365], ["H", 0.3333, 1.0, 0.2584], ["H", 0.1667, 0.1667, 0.2584], ["H", 0.3333, 0.5, 0.2584], ["H", 0.5, 0.8333, 0.2584], ["H", 0.6667, 0.6667, 0.2584], ["H", 0.6667, 0.1667, 0.2584], ["H", 0.8333, 0.5, 0.2584], ["H", 0.0, 0.8333, 0.2584], ["H", 1.0, 0.3333, 0.2584], ["O", 0.6885, 0.3722, 0.6406], ["O", 0.993, 0.9609, 0.8154], ["O", 0.559, 0.71, 0.7373], ["Zr", 0.1949, 0.5135, 0.6664], ["O", 0.0015, 0.5141, 0.9612], ["O", 0.9644, 0.1926, 0.8597], ["Zr", 0.4155, 0.0292, 0.7758], ["Zr", 0.8481, 0.8353, 0.9339], ["O", 0.9299, 0.2635, 0.6912], ["Zr", 0.8151, 0.3274, 0.6672], ["Zr", 0.332, 0.0004, 0.6665], ["O", 0.9758, 0.5016, 0.8325], ["Lu", 0.5458, 0.9366, 0.8334], ["Lu", 0.5682, 0.3017, 0.7175], ["O", 0.713, 0.1784, 0.8551], ["O", 0.593, 0.0952, 0.8013], ["O", 0.2153, 0.1257, 0.8936], ["Zr", 0.816, 0.5453, 0.82], ["Zr", 0.625, 0.4824, 0.8858], ["Zr", 0.0091, 0.1572, 0.8213], ["O", 0.348, 0.1581, 0.6982], ["O", 0.2349, 0.3528, 0.911], ["O", 0.7511, 0.445, 0.8595], ["Lu", 0.2888, 0.32, 0.8687], ["O", 0.5657, 0.3342, 0.9129], ["Zr", 0.7749, 0.1794, 0.7772], ["O", 0.3339, 0.6711, 0.9628], ["O", 0.8047, 0.0425, 0.8043], ["O", 0.509, 0.4889, 0.6411], ["O", 0.202, 0.8184, 0.9583], ["O", 0.8454, 0.6745, 0.6402], ["Zr", 0.904, 0.3801, 0.8717], ["O", 0.6974, 0.3661, 0.8028], ["Lu", 0.2292, 0.9437, 0.8822], ["O", 0.7608, 0.4458, 0.6934], ["O", 0.1138, 0.5675, 0.7], ["O", 0.8071, 0.1752, 0.6397], ["O", 0.1516, 0.8873, 0.6978], ["O", 0.1138, 0.4777, 0.8741], ["O", 0.7758, 0.7153, 0.6938], ["O", 0.96, 0.9865, 0.7041], ["O", 0.0242, 0.8367, 0.9107], ["O", 0.8989, 0.3691, 0.7559], ["O", 0.6622, 0.3067, 0.9622], ["O", 0.4018, 0.0146, 0.9115], ["Zr", 0.3284, 0.5002, 0.9425], ["Zr", 0.3816, 0.7015, 0.7789], ["Lu", 0.1189, 0.8648, 0.8042], ["O", 0.8581, 0.2024, 0.9626], ["O", 0.7088, 0.6916, 0.9013], ["O", 0.4831, 0.4939, 0.9598], ["Zr", 0.5534, 0.7329, 0.8835], ["O", 0.3411, 0.4992, 0.767], ["Lu", 0.3387, 0.3178, 0.6668], ["O", 0.5173, 0.4464, 0.695], ["O", 0.3098, 0.163, 0.9579], ["O", 0.3356, 0.856, 0.8008], ["O", 0.4773, 0.3179, 0.8569], ["O", 0.1763, 0.6047, 0.7556], ["O", 0.3829, 0.1678, 0.7979], ["O", 0.2301, 0.5889, 0.8109], ["Zr", 0.5846, 0.0109, 0.7191], ["Zr", 0.4747, 0.1679, 0.9395], ["O", 0.1883, 0.3506, 0.6428], ["O", 0.4986, 0.0077, 0.9605], ["Zr", 0.3943, 0.8368, 0.9311], ["O", 0.2123, 0.9384, 0.7572], ["O", 0.392, 0.6159, 0.6876], ["O", 0.6998, 0.8977, 0.8563], ["O", 0.5611, 0.7907, 0.8005], ["Lu", 0.2214, 0.77, 0.7234], ["O", 0.9237, 0.0325, 0.9113], ["Zr", 0.4235, 0.5142, 0.7244], ["O", 0.9797, 0.6557, 0.7909], ["Zr", 0.1311, 0.1558, 0.9306], ["O", 0.4678, 0.973, 0.6408], ["O", 0.0132, 0.9988, 0.9602], ["O", 0.4545, 0.3592, 0.7477], ["Zr", 0.7877, 0.0585, 0.8867], ["O", 0.2172, 0.7509, 0.9024], ["O", 0.7076, 0.8297, 0.9601], ["Lu", 0.9816, 0.8414, 0.6687], ["O", 0.7412, 0.6731, 0.8247], ["O", 0.2223, 0.2863, 0.823], ["O", 0.226, 0.3703, 0.705], ["O", 0.5812, 0.1565, 0.7481], ["O", 0.4719, 0.5249, 0.8748], ["Zr", 0.3187, 0.305, 0.7823], ["O", 0.4049, 0.6655, 0.9137], ["Zr", 0.6865, 0.5392, 0.6657], ["Zr", 0.0436, 0.6905, 0.9311], ["O", 0.0003, 0.4753, 0.644], ["O", 0.6236, 0.1659, 0.6912], ["O", 0.4092, 0.7477, 0.8565], ["O", 0.3464, 0.1629, 0.6408], ["O", 0.8322, 0.8271, 0.7636], ["O", 0.312, 0.6648, 0.6387], ["O", 0.8283, 0.2399, 0.9057], ["Zr", 0.0428, 0.5033, 0.7892], ["O", 0.1322, 0.7927, 0.8461], ["O", 0.5998, 0.9194, 0.9066], ["O", 0.1521, 0.1802, 0.7621], ["O", 0.6883, 0.8628, 0.6408], ["O", 0.1654, 0.8648, 0.6422], ["O", 0.9794, 0.296, 0.7978], ["Zr", 0.7629, 0.8397, 0.7247], ["O", 0.9954, 0.0071, 0.6428], ["O", 0.8785, 0.6901, 0.9576], ["O", 0.4208, 0.032, 0.8497], ["O", 0.3983, 0.8885, 0.694], ["O", 0.9114, 0.5029, 0.9072], ["O", 0.7509, 0.0438, 0.7459], ["Lu", 0.159, 0.0568, 0.7263], ["Zr", 0.7726, 0.8419, 0.8027], ["Zr", 0.8415, 0.3449, 0.9423], ["O", 0.6779, 0.9273, 0.6946], ["Lu", 0.8616, 0.056, 0.6672], ["O", 0.4243, 0.868, 0.7486], ["Zr", 0.5651, 0.2226, 0.8369], ["Lu", 0.5003, 0.8084, 0.6626], ["O", 0.1658, 0.3206, 0.9619], ["Zr", 0.2007, 0.6517, 0.8522], ["Lu", 0.0541, 0.3875, 0.7255]]}, "structure_after_r2scan": {"lattice_angstrom": [[9.567, 5.524, 0.0], [-9.567, 5.524, 0.0], [0.0, 0.0, 46.624]], "sites_fractional": [["Ga", 0.9964, 0.5011, 0.6019], ["Ga", 0.1661, 0.8392, 0.603], ["Ga", 0.999, 0.0044, 0.6028], ["Ga", 0.1673, 0.3361, 0.6024], ["Ga", 0.3301, 0.6699, 0.5992], ["Ga", 0.3343, 0.1684, 0.6018], ["Ga", 0.5016, 0.5039, 0.6019], ["Ga", 0.6701, 0.839, 0.6026], ["Ga", 0.4974, 1.0, 0.6027], ["Ga", 0.6652, 0.339, 0.6016], ["Ga", 0.8363, 0.6714, 0.6008], ["Ga", 0.8286, 0.17, 0.6007], ["N", 0.1615, 0.6702, 0.5883], ["N", 0.3326, 0.0018, 0.5881], ["N", 0.1671, 0.1697, 0.589], ["N", 0.3338, 0.5025, 0.5882], ["N", 0.5008, 0.8356, 0.588], ["N", 0.4986, 0.3362, 0.5879], ["N", 0.668, 0.6708, 0.5884], ["N", 0.8345, 0.0056, 0.588], ["N", 0.6611, 0.1693, 0.5882], ["N", 0.8335, 0.5032, 0.5876], ["N", 0.0012, 0.8397, 0.5882], ["N", 0.0005, 0.3358, 0.5884], ["Ga", 0.1651, 0.6674, 0.5462], ["Ga", 0.3333, 0.0, 0.5464], ["Ga", 0.1666, 0.1669, 0.5467], ["Ga", 0.3336, 0.4998, 0.5462], ["Ga", 0.5009, 0.8344, 0.5462], ["Ga", 0.4998, 0.3335, 0.5462], ["Ga", 0.6667, 0.6674, 0.5464], ["Ga", 0.8337, 0.0005, 0.5463], ["Ga", 0.6652, 0.1668, 0.5463], ["Ga", 0.8335, 0.5004, 0.546], ["Ga", 0.0007, 0.8346, 0.5464], ["Ga", 0.0005, 0.3337, 0.5463], ["N", 0.0, 0.5, 0.5324], ["N", 0.1667, 0.8333, 0.5324], ["N", 0.0, 0.0, 0.5324], ["N", 0.1667, 0.3333, 0.5324], ["N", 0.3333, 0.6667, 0.5324], ["N", 0.3333, 0.1667, 0.5324], ["N", 0.5, 0.5, 0.5324], ["N", 0.6667, 0.8333, 0.5324], ["N", 0.5, 0.0, 0.5324], ["N", 0.6667, 0.3333, 0.5324], ["N", 0.8333, 0.6667, 0.5324], ["N", 0.8333, 0.1667, 0.5324], ["Ga", 0.0, 0.5, 0.4904], ["Ga", 0.1667, 0.8333, 0.4904], ["Ga", 0.0, 0.0, 0.4904], ["Ga", 0.1667, 0.3333, 0.4904], ["Ga", 0.3333, 0.6667, 0.4904], ["Ga", 0.3333, 0.1667, 0.4904], ["Ga", 0.5, 0.5, 0.4904], ["Ga", 0.6667, 0.8333, 0.4904], ["Ga", 0.5, 0.0, 0.4904], ["Ga", 0.6667, 0.3333, 0.4904], ["Ga", 0.8333, 0.6667, 0.4904], ["Ga", 0.8333, 0.1667, 0.4904], ["N", 0.1667, 0.6667, 0.4766], ["N", 0.3333, 1.0, 0.4766], ["N", 0.1667, 0.1667, 0.4766], ["N", 0.3333, 0.5, 0.4766], ["N", 0.5, 0.8333, 0.4766], ["N", 0.5, 0.3333, 0.4766], ["N", 0.6667, 0.6667, 0.4766], ["N", 0.8333, 1.0, 0.4766], ["N", 0.6667, 0.1667, 0.4766], ["N", 0.8333, 0.5, 0.4766], ["N", 0.0, 0.8333, 0.4766], ["N", 1.0, 0.3333, 0.4766], ["Ga", 0.1667, 0.6667, 0.4347], ["Ga", 0.3333, 1.0, 0.4347], ["Ga", 0.1667, 0.1667, 0.4347], ["Ga", 0.3333, 0.5, 0.4347], ["Ga", 0.5, 0.8333, 0.4347], ["Ga", 0.5, 0.3333, 0.4347], ["Ga", 0.6667, 0.6667, 0.4347], ["Ga", 0.8333, 1.0, 0.4347], ["Ga", 0.6667, 0.1667, 0.4347], ["Ga", 0.8333, 0.5, 0.4347], ["Ga", 0.0, 0.8333, 0.4347], ["Ga", 1.0, 0.3333, 0.4347], ["N", 0.0, 0.5, 0.4209], ["N", 0.1667, 0.8333, 0.4209], ["N", 0.0, 0.0, 0.4209], ["N", 0.1667, 0.3333, 0.4209], ["N", 0.3333, 0.6667, 0.4209], ["N", 0.3333, 0.1667, 0.4209], ["N", 0.5, 0.5, 0.4209], ["N", 0.6667, 0.8333, 0.4209], ["N", 0.5, 0.0, 0.4209], ["N", 0.6667, 0.3333, 0.4209], ["N", 0.8333, 0.6667, 0.4209], ["N", 0.8333, 0.1667, 0.4209], ["Ga", 0.0, 0.5, 0.379], ["Ga", 0.1667, 0.8333, 0.379], ["Ga", 0.0, 0.0, 0.379], ["Ga", 0.1667, 0.3333, 0.379], ["Ga", 0.3333, 0.6667, 0.379], ["Ga", 0.3333, 0.1667, 0.379], ["Ga", 0.5, 0.5, 0.379], ["Ga", 0.6667, 0.8333, 0.379], ["Ga", 0.5, 0.0, 0.379], ["Ga", 0.6667, 0.3333, 0.379], ["Ga", 0.8333, 0.6667, 0.379], ["Ga", 0.8333, 0.1667, 0.379], ["N", 0.1667, 0.6667, 0.3652], ["N", 0.3333, 1.0, 0.3652], ["N", 0.1667, 0.1667, 0.3652], ["N", 0.3333, 0.5, 0.3652], ["N", 0.5, 0.8333, 0.3652], ["N", 0.5, 0.3333, 0.3652], ["N", 0.6667, 0.6667, 0.3652], ["N", 0.8333, 1.0, 0.3652], ["N", 0.6667, 0.1667, 0.3652], ["N", 0.8333, 0.5, 0.3652], ["N", 0.0, 0.8333, 0.3652], ["N", 1.0, 0.3333, 0.3652], ["H", 0.3333, 1.0, 0.3434], ["H", 0.1667, 0.1667, 0.3434], ["H", 0.3333, 0.5, 0.3434], ["H", 0.5, 0.8333, 0.3434], ["H", 0.6667, 0.6667, 0.3434], ["H", 0.6667, 0.1667, 0.3434], ["H", 0.8333, 0.5, 0.3434], ["H", 0.0, 0.8333, 0.3434], ["H", 1.0, 0.3333, 0.3434], ["Ga", 0.0008, 0.4984, 0.0005], ["Ga", 0.1692, 0.8288, 0.9985], ["Ga", 0.9982, 0.995, 0.0002], ["Ga", 0.1659, 0.3295, 0.0014], ["Ga", 0.33, 0.6599, 0.0018], ["Ga", 0.3256, 0.1625, 0.9999], ["Ga", 0.499, 0.497, 0.9978], ["Ga", 0.6689, 0.8298, 0.9984], ["Ga", 0.5012, 0.9972, 0.0008], ["Ga", 0.6639, 0.326, 0.0014], ["Ga", 0.8354, 0.6649, 0.9977], ["Ga", 0.8359, 0.1642, 0.0009], ["N", 0.1651, 0.6638, 0.0144], ["N", 0.3319, 0.9978, 0.013], ["N", 0.1632, 0.1615, 0.0145], ["N", 0.3349, 0.4961, 0.0144], ["N", 0.5009, 0.8293, 0.013], ["N", 0.4967, 0.3288, 0.0126], ["N", 0.6675, 0.6614, 0.0124], ["N", 0.833, 0.9965, 0.0139], ["N", 0.667, 0.1617, 0.0147], ["N", 0.8309, 0.4969, 0.0129], ["N", 0.0023, 0.829, 0.0128], ["N", 0.0017, 0.3338, 0.0145], ["Ga", 0.1662, 0.6666, 0.0559], ["Ga", 0.3326, 0.9995, 0.0552], ["Ga", 0.1661, 0.1658, 0.056], ["Ga", 0.334, 0.4994, 0.0558], ["Ga", 0.501, 0.8331, 0.0553], ["Ga", 0.4991, 0.3332, 0.0551], ["Ga", 0.6669, 0.6658, 0.0546], ["Ga", 0.8331, 0.9993, 0.0555], ["Ga", 0.6668, 0.1658, 0.0561], ["Ga", 0.8332, 0.5005, 0.0552], ["Ga", 0.0005, 0.8325, 0.0549], ["Ga", 0.0004, 0.3338, 0.0559], ["N", 0.0, 0.5, 0.0694], ["N", 0.1667, 0.8333, 0.0694], ["N", 0.0, 0.0, 0.0694], ["N", 0.1667, 0.3333, 0.0694], ["N", 0.3333, 0.6667, 0.0694], ["N", 0.3333, 0.1667, 0.0694], ["N", 0.5, 0.5, 0.0694], ["N", 0.6667, 0.8333, 0.0694], ["N", 0.5, 0.0, 0.0694], ["N", 0.6667, 0.3333, 0.0694], ["N", 0.8333, 0.6667, 0.0694], ["N", 0.8333, 0.1667, 0.0694], ["Ga", 0.0, 0.5, 0.1114], ["Ga", 0.1667, 0.8333, 0.1114], ["Ga", 0.0, 0.0, 0.1114], ["Ga", 0.1667, 0.3333, 0.1114], ["Ga", 0.3333, 0.6667, 0.1114], ["Ga", 0.3333, 0.1667, 0.1114], ["Ga", 0.5, 0.5, 0.1114], ["Ga", 0.6667, 0.8333, 0.1114], ["Ga", 0.5, 0.0, 0.1114], ["Ga", 0.6667, 0.3333, 0.1114], ["Ga", 0.8333, 0.6667, 0.1114], ["Ga", 0.8333, 0.1667, 0.1114], ["N", 0.1667, 0.6667, 0.1251], ["N", 0.3333, 1.0, 0.1251], ["N", 0.1667, 0.1667, 0.1251], ["N", 0.3333, 0.5, 0.1251], ["N", 0.5, 0.8333, 0.1251], ["N", 0.5, 0.3333, 0.1251], ["N", 0.6667, 0.6667, 0.1251], ["N", 0.8333, 1.0, 0.1251], ["N", 0.6667, 0.1667, 0.1251], ["N", 0.8333, 0.5, 0.1251], ["N", 0.0, 0.8333, 0.1251], ["N", 1.0, 0.3333, 0.1251], ["Ga", 0.1667, 0.6667, 0.1671], ["Ga", 0.3333, 1.0, 0.1671], ["Ga", 0.1667, 0.1667, 0.1671], ["Ga", 0.3333, 0.5, 0.1671], ["Ga", 0.5, 0.8333, 0.1671], ["Ga", 0.5, 0.3333, 0.1671], ["Ga", 0.6667, 0.6667, 0.1671], ["Ga", 0.8333, 1.0, 0.1671], ["Ga", 0.6667, 0.1667, 0.1671], ["Ga", 0.8333, 0.5, 0.1671], ["Ga", 0.0, 0.8333, 0.1671], ["Ga", 1.0, 0.3333, 0.1671], ["N", 0.0, 0.5, 0.1808], ["N", 0.1667, 0.8333, 0.1808], ["N", 0.0, 0.0, 0.1808], ["N", 0.1667, 0.3333, 0.1808], ["N", 0.3333, 0.6667, 0.1808], ["N", 0.3333, 0.1667, 0.1808], ["N", 0.5, 0.5, 0.1808], ["N", 0.6667, 0.8333, 0.1808], ["N", 0.5, 0.0, 0.1808], ["N", 0.6667, 0.3333, 0.1808], ["N", 0.8333, 0.6667, 0.1808], ["N", 0.8333, 0.1667, 0.1808], ["Ga", 0.0, 0.5, 0.2228], ["Ga", 0.1667, 0.8333, 0.2228], ["Ga", 0.0, 0.0, 0.2228], ["Ga", 0.1667, 0.3333, 0.2228], ["Ga", 0.3333, 0.6667, 0.2228], ["Ga", 0.3333, 0.1667, 0.2228], ["Ga", 0.5, 0.5, 0.2228], ["Ga", 0.6667, 0.8333, 0.2228], ["Ga", 0.5, 0.0, 0.2228], ["Ga", 0.6667, 0.3333, 0.2228], ["Ga", 0.8333, 0.6667, 0.2228], ["Ga", 0.8333, 0.1667, 0.2228], ["N", 0.1667, 0.6667, 0.2365], ["N", 0.3333, 1.0, 0.2365], ["N", 0.1667, 0.1667, 0.2365], ["N", 0.3333, 0.5, 0.2365], ["N", 0.5, 0.8333, 0.2365], ["N", 0.5, 0.3333, 0.2365], ["N", 0.6667, 0.6667, 0.2365], ["N", 0.8333, 1.0, 0.2365], ["N", 0.6667, 0.1667, 0.2365], ["N", 0.8333, 0.5, 0.2365], ["N", 0.0, 0.8333, 0.2365], ["N", 1.0, 0.3333, 0.2365], ["H", 0.3333, 1.0, 0.2584], ["H", 0.1667, 0.1667, 0.2584], ["H", 0.3333, 0.5, 0.2584], ["H", 0.5, 0.8333, 0.2584], ["H", 0.6667, 0.6667, 0.2584], ["H", 0.6667, 0.1667, 0.2584], ["H", 0.8333, 0.5, 0.2584], ["H", 0.0, 0.8333, 0.2584], ["H", 1.0, 0.3333, 0.2584], ["O", 0.6859, 0.3741, 0.6409], ["O", 0.9844, 0.9493, 0.8147], ["O", 0.5569, 0.711, 0.7332], ["Zr", 0.1683, 0.5126, 0.6631], ["O", 0.9825, 0.501, 0.9603], ["O", 0.9974, 0.1616, 0.8569], ["Zr", 0.4156, 0.038, 0.7765], ["Zr", 0.8365, 0.8372, 0.9335], ["O", 0.9584, 0.2955, 0.6877], ["Zr", 0.806, 0.3243, 0.6674], ["Zr", 0.3339, 0.0065, 0.6668], ["O", 0.9727, 0.5244, 0.8342], ["Lu", 0.5357, 0.9353, 0.835], ["Lu", 0.5714, 0.3042, 0.7176], ["O", 0.7283, 0.1848, 0.8543], ["O", 0.5887, 0.0933, 0.8027], ["O", 0.2242, 0.1315, 0.8971], ["Zr", 0.8066, 0.5448, 0.8183], ["Zr", 0.6084, 0.4708, 0.8866], ["Zr", 0.0225, 0.1562, 0.8154], ["O", 0.3632, 0.1663, 0.6983], ["O", 0.1916, 0.3405, 0.9109], ["O", 0.7295, 0.4341, 0.857], ["Lu", 0.2601, 0.3112, 0.87], ["O", 0.5701, 0.3158, 0.911], ["Zr", 0.774, 0.186, 0.7793], ["O", 0.313, 0.6436, 0.9626], ["O", 0.8126, 0.0482, 0.802], ["O", 0.5126, 0.4975, 0.6417], ["O", 0.1845, 0.8016, 0.9587], ["O", 0.8486, 0.68, 0.6405], ["Zr", 0.8885, 0.3838, 0.8707], ["O", 0.7276, 0.3647, 0.7995], ["Lu", 0.2113, 0.9367, 0.8845], ["O", 0.7643, 0.4502, 0.6935], ["O", 0.1217, 0.583, 0.6996], ["O", 0.8055, 0.176, 0.6398], ["O", 0.1578, 0.9063, 0.6987], ["O", 0.0995, 0.4664, 0.8718], ["O", 0.7843, 0.7231, 0.6944], ["O", 0.9621, 0.9989, 0.7052], ["O", 0.0149, 0.8339, 0.9112], ["O", 0.9129, 0.364, 0.755], ["O", 0.6549, 0.2914, 0.9616], ["O", 0.3863, 0.9958, 0.9124], ["Zr", 0.3322, 0.4983, 0.9371], ["Zr", 0.3696, 0.7054, 0.7802], ["Lu", 0.1138, 0.8626, 0.8033], ["O", 0.8547, 0.1923, 0.9624], ["O", 0.7051, 0.6878, 0.8999], ["O", 0.479, 0.4896, 0.9583], ["Zr", 0.555, 0.7376, 0.8838], ["O", 0.3448, 0.5072, 0.7679], ["Lu", 0.3403, 0.3321, 0.6681], ["O", 0.5241, 0.4525, 0.6962], ["O", 0.3075, 0.1562, 0.9587], ["O", 0.3322, 0.8651, 0.8019], ["O", 0.4671, 0.3288, 0.8558], ["O", 0.1708, 0.6092, 0.756], ["O", 0.4061, 0.1899, 0.8007], ["O", 0.2193, 0.5943, 0.8113], ["Zr", 0.5843, 0.0095, 0.7207], ["Zr", 0.4664, 0.1577, 0.9387], ["O", 0.1843, 0.3528, 0.6429], ["O", 0.4839, 0.9954, 0.961], ["Zr", 0.3602, 0.8205, 0.9345], ["O", 0.2163, 0.9583, 0.7586], ["O", 0.3603, 0.5707, 0.6872], ["O", 0.6991, 0.8903, 0.8519], ["O", 0.5517, 0.7961, 0.8004], ["Lu", 0.2183, 0.7806, 0.7238], ["O", 0.9253, 0.0313, 0.9114], ["Zr", 0.4233, 0.5099, 0.7257], ["O", 0.9711, 0.6577, 0.7899], ["Zr", 0.1236, 0.1548, 0.9326], ["O", 0.4678, 0.9717, 0.6419], ["O", 0.0033, 0.9933, 0.9608], ["O", 0.4587, 0.3602, 0.7493], ["Zr", 0.8095, 0.0639, 0.8816], ["O", 0.1926, 0.734, 0.9026], ["O", 0.697, 0.8279, 0.96], ["Lu", 0.985, 0.8488, 0.6696], ["O", 0.7106, 0.6531, 0.8233], ["O", 0.2316, 0.3068, 0.823], ["O", 0.2219, 0.3215, 0.7134], ["O", 0.5799, 0.1584, 0.7489], ["O", 0.4437, 0.5071, 0.8877], ["Zr", 0.3313, 0.3207, 0.7854], ["O", 0.4115, 0.6885, 0.9151], ["Zr", 0.6908, 0.5469, 0.6664], ["Zr", 0.0174, 0.6764, 0.931], ["O", 0.9907, 0.4809, 0.642], ["O", 0.6369, 0.1698, 0.6924], ["O", 0.4017, 0.7398, 0.8569], ["O", 0.342, 0.1691, 0.6418], ["O", 0.8105, 0.8187, 0.7653], ["O", 0.308, 0.667, 0.6387], ["O", 0.8526, 0.2429, 0.9035], ["Zr", 0.0317, 0.5035, 0.7896], ["O", 0.1376, 0.8049, 0.8463], ["O", 0.6278, 0.9262, 0.902], ["O", 0.1519, 0.1809, 0.7703], ["O", 0.6773, 0.86, 0.6415], ["O", 0.1658, 0.8683, 0.6427], ["O", 0.9679, 0.3042, 0.8026], ["Zr", 0.7661, 0.8465, 0.7258], ["O", 0.9878, 0.0066, 0.6428], ["O", 0.8665, 0.6887, 0.9576], ["O", 0.4299, 0.0457, 0.8528], ["O", 0.3963, 0.8867, 0.6946], ["O", 0.8866, 0.4964, 0.9063], ["O", 0.7475, 0.0449, 0.7463], ["Lu", 0.1704, 0.0945, 0.7263], ["Zr", 0.7593, 0.8393, 0.8056], ["Zr", 0.8333, 0.3273, 0.9407], ["O", 0.676, 0.9285, 0.6949], ["Lu", 0.8573, 0.0567, 0.6675], ["O", 0.4189, 0.8724, 0.7498], ["Zr", 0.5572, 0.2272, 0.8368], ["Lu", 0.491, 0.7959, 0.6651], ["O", 0.1783, 0.3232, 0.9623], ["Zr", 0.1908, 0.6508, 0.8537], ["Lu", 0.0707, 0.4007, 0.7252]]}, "definitions": "The barrier for holes is the channel's valence edge less the insulator's, and that for electrons is the insulator's conduction edge less the channel's. By our own rule, the glass's valence edge passes over one filled level for every 20 anions, which in oxides usually puts it 0.2 to 0.7 eV under the highest, and with nitrogen can put it further. Its conduction edge passes over up to as many empty levels that are spread over fewer than ten atoms.", "run_times": ["r²SCAN and HSE06 on the channel's crystal (4 atoms): 11 s on 16 vCPUs (Intel Xeon).", "melt, quench and vibrations of the glass with PET-MAD, 6 runs (97 atoms): 1,936 to 2,027 s each on 4 vCPUs (AMD EPYC).", "r²SCAN relaxation of the glass in the DFT code, 6 runs (97 atoms): 131 to 505 s each on 16 vCPUs (AMD EPYC, Intel Xeon).", "levels of the glass in the DFT code, once with HSE06 and twice with dielectric-dependent PBE0, 6 runs (97 atoms): 249 to 552 s each on 16 vCPUs (AMD EPYC, Intel Xeon).", "melt and quench of the insulator on the channel with PET-MAD, 10 runs (291 atoms): 719 to 1,577 s each on 16 vCPUs (AMD EPYC, Intel Xeon).", "r²SCAN relaxation of the stack in the DFT code, 10 runs (381 atoms): 461 to 874 s each on 16 vCPUs (AMD EPYC, Intel Xeon)."]}